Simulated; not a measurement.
{"subject": "Diffusion of Pt along the (11-22)[1-100] symmetric tilt boundary of Ru (hcp)", "series": ["Solutes and the host's own atoms diffusing along the (11-22)[1-100] symmetric tilt boundary of Ru (hcp), in which the moving element changes", "Diffusion of Pt along grain boundaries of Ru (hcp), in which the boundary changes", "Diffusion of Pt along the (11-22)[1-100] symmetric tilt boundary of metals, in which the host changes"], "method": "Plane-wave PAW r²SCAN, at a cutoff of 570 eV, with no spin–orbit coupling, zero-point energy, tunnelling or entropy. The periodic cell has 176 sites and one defect, 10.1 Å from its images. Its size is fixed, as are the atoms at its second boundary, 12.7 Å away. The perfect crystal's cell has 96 sites, and meshes that are about as dense. A learned potential proposed the defect's forms and the hops between them, some of several atoms at once, within about 4.5 Å of the boundary. An optimiser of ours then relaxed on r²SCAN's forces the forms that might be lowest, and the forms and saddles of the lowest routes, aiming at 0.03 eV/Å, on 4 k-points and with a Gaussian smearing of 0.25 eV. Those runs had no spin. It passed by those of the host's hops that the potential, corrected by the case's DFT results, put about 0.3 eV or more under their route's top. Hops in which atoms pass from site to site in a ring round the cell were left out. Each relaxed hop was traced from end to end, in steps that move no atom by more than about 1 Å, so a short one may have no points but its ends and its top. No frequencies were calculated. Each energy is a single point on 25 k-points, with a search for lower electronic states, extrapolated from a smearing of 0.15 eV. There the program solves a few k-points and interpolates to the rest, and the search's trials take a coarser mesh. The other methods are such single points on r²SCAN's deciding structures, on 25 k-points, scaled to their own volume of Ru: PBEsol (360 eV, lengths × 0.9954) and RPBE (360 eV, lengths × 1.0116). Lengths, charges and moments are r²SCAN's. A route is a chain of hops that carries Pt on without end, at least partly along the named direction, and its migration barrier is its highest point over that defect's lowest form. A guest and its vacancy or extra atom travel together, within about half the cell's width, so routes on which they part are left out. Each activation energy counts from the lowest state in its own cell, so where the boundary binds the mover it can have a higher one than the crystal and still carry more. An activation energy adds the cost of forming that defect from the lowest state of Pt in the same cell, with the host's atoms taken from or given to the perfect crystal.", "known_errors": "In random cases without a gap, a second search, twice as hard and on another potential, changed the easiest direction's value by 0.03 eV on average (2% of the mean value), and by over 0.1 eV in 4 of 32, and the other direction's by 0.02 eV on average (1% of the mean value), and by over 0.1 eV in 3 of 32. In tests, mostly of metals' grain boundaries, a new search in a cell of about twice the area changed the easiest direction's value by 0.15 eV on average (8% of the mean value), and by over 0.1 eV in 7 of 12, and the other direction's by 0.13 eV on average (6% of the mean value), and by over 0.1 eV in 3 of 11. One ordered boundary or interface at 0 K isn't a real one, which is more disordered and has many routes.", "lab_check": "This sort missed its lab check, of activation energies in metals. Differences between guests in one metal were off by 0.41 eV, or 148% of their measured size. Differences between metals' self-diffusion were off by 0.50 eV, or 54% of their measured size. Most guests' measurements are of the triple product, which includes segregation, and were compared with the route's top over the guest in the perfect crystal. The median of three of our higher-energy boundaries stood for a polycrystal. Each was taken in its easiest direction, though a real polycrystal needs the harder ones too.", "clean_boundary": {"method": "r²SCAN", "crystal": "hcp", "disorientation_deg": 64.8, "energy_J_m2": 0.768, "excess_volume_A": 0.13, "work_of_separation_J_m2": 6.07, "roomiest_hole_radius_A": 2.03, "roomiest_hole_radius_in_the_bulk_A": 1.89, "repeat_in_coincidence_cells": 1, "found_by": "A search of 2,347 trials on interatomic potentials, ranked by the learned PET-MAD, varied the grains' slide, the boundary's number of atoms and its repeat, at the crystal's composition. r²SCAN relaxed the lowest candidates, and this is the lowest of those that ended soundly, or the simplest that ties with it."}, "in_the_perfect_crystal": [{"defect": "Pt on a site", "searched": {"PET-MAD": {"starts": 5, "forms": 1}, "r²SCAN": {"forms": 1}}, "forms": [{"form": "A", "Pt": {"neighbours_A": {"Ru": [2.67, 2.67, 2.67, 2.67, 2.67, 2.67, 2.72, 2.72, 2.72, 2.72, 2.72, 2.72]}, "next_atom_beyond_those_A": 3.78, "Voronoi_volume_A3": 13.9, "from_the_nearest_Ru_site_A": 0.0, "Bader_charge_e": -0.56}, "over_the_lowest_form_eV": {"r²SCAN": 0.0}}], "lowest_form_over_the_lowest_state_of_Pt_here_eV": {"r²SCAN": 0.0, "PBEsol": 0.0, "RPBE": 0.0}}, {"defect": "Pt in place of Ru, with one Ru vacancy", "searched": {"PET-MAD": {"starts": 40, "forms": 8, "paths": 27}, "r²SCAN": {"forms": 4, "paths": 3, "further_tops_looked_at": 2}}, "forms": [{"form": "A", "Pt": {"neighbours_A": {"Ru": [2.66, 2.66, 2.66, 2.66, 2.68, 2.68, 2.7, 2.7, 2.73, 2.74, 2.78]}, "next_atom_beyond_those_A": 3.74, "Voronoi_volume_A3": 14.9, "from_the_nearest_Ru_site_A": 0.04, "Bader_charge_e": -0.57}, "emptiest_Ru_site_before_it_was_emptied": {"neighbours_A": {"Ru": [2.64, 2.64, 2.64, 2.64, 2.64, 2.64, 2.7, 2.7, 2.7, 2.7, 2.7, 2.7]}, "next_atom_beyond_those_A": 3.78, "Voronoi_volume_A3": 13.5}, "nearest_atom_to_that_site_now_A": 2.61, "Pt_to_that_A": 2.67, "over_the_lowest_form_eV": {"r²SCAN": 0.0}}, {"form": "B", "Pt": {"neighbours_A": {"Ru": [2.67, 2.67, 2.67, 2.67, 2.67, 2.67, 2.72, 2.72, 2.72, 2.72, 2.73, 2.73]}, "next_atom_beyond_those_A": 3.77, "Voronoi_volume_A3": 13.9, "from_the_nearest_Ru_site_A": 0.0, "Bader_charge_e": -0.56}, "emptiest_Ru_site_before_it_was_emptied": {"neighbours_A": {"Ru": [2.64, 2.64, 2.64, 2.64, 2.64, 2.64, 2.7, 2.7, 2.7, 2.7, 2.7, 2.7]}, "next_atom_beyond_those_A": 3.78, "Voronoi_volume_A3": 13.5}, "nearest_atom_to_that_site_now_A": 2.61, "Pt_to_that_A": 4.69, "over_the_lowest_form_eV": {"r²SCAN": 0.26}}], "lowest_form_over_the_lowest_state_of_Pt_here_eV": {"r²SCAN": 2.6, "PBEsol": 2.83, "RPBE": 2.44}, "main_hops": [{"hop": 1, "between_forms": ["A", "A"], "atoms_that_move_A": [["Pt", 2.63]], "Pt_at_the_top": {"neighbours_A": {"Ru": [2.44, 2.49, 2.49, 2.58, 2.81, 2.81, 2.82, 2.82]}, "next_atom_beyond_those_A": 3.48, "Voronoi_volume_A3": 17.1, "Bader_charge_e": -0.45}, "top_over_its_two_ends_eV": {"r²SCAN": [2.25, 2.25]}, "top_over_the_lowest_form_eV": {"r²SCAN": 2.25}}, {"hop": 2, "between_forms": ["A", "A"], "atoms_that_move_A": [["Ru", 2.71]], "Ru_at_the_top": {"neighbours_A": {"Ru": [2.36, 2.45, 2.45, 2.79, 2.79, 2.79, 2.79], "Pt": [2.6]}, "next_atom_beyond_those_A": 3.46, "Voronoi_volume_A3": 16.8, "Bader_charge_e": 0.15}, "top_over_its_two_ends_eV": {"r²SCAN": [2.33, 2.33]}, "top_over_the_lowest_form_eV": {"r²SCAN": 2.33}}, {"hop": 3, "between_forms": ["A", "B"], "atoms_that_move_A": [["Ru", 2.67]], "Ru_at_the_top": {"neighbours_A": {"Ru": [2.39, 2.44, 2.44, 2.55, 2.8, 2.8, 2.83, 2.83]}, "next_atom_beyond_those_A": 3.45, "Voronoi_volume_A3": 16.8, "Bader_charge_e": 0.1}, "top_over_its_two_ends_eV": {"r²SCAN": [2.43, 2.17]}, "top_over_the_lowest_form_eV": {"r²SCAN": 2.43}}], "lowest_route_in_any_direction": {"hops_in_a_repeat": 5, "repeat_A": 2.7, "highest_hop": 3, "migration_barrier_eV": {"r²SCAN": 2.43, "PBEsol": 2.51, "RPBE": 2.24}}}, {"defect": "Pt as an interstitial, or on a site beside an interstitial Ru atom", "not_calculated": "The learned potential put this defect's forms, and any routes that it found, over 1 eV above another's."}], "at_the_boundary": [{"defect": "Pt on a site", "searched": {"PET-MAD": {"starts": 20, "forms": 4}, "r²SCAN": {"forms": 4}}, "forms": [{"form": "A", "Pt": {"height_A": 0.0, "neighbours_A": {"Ru": [2.66, 2.7, 2.71, 2.71, 2.73, 2.73, 2.74, 2.74, 2.77, 2.77, 2.77, 2.77]}, "next_atom_beyond_those_A": 3.79, "Voronoi_volume_A3": 14.6, "from_the_nearest_Ru_site_A": 0.03, "Bader_charge_e": -0.58}, "over_the_lowest_form_eV": {"r²SCAN": 0.0}}], "lowest_form_over_the_lowest_state_of_Pt_here_eV": {"r²SCAN": 0.0, "PBEsol": 0.0, "RPBE": 0.0}}, {"defect": "Pt in place of Ru, with one Ru vacancy", "searched": {"PET-MAD": {"starts": 164, "forms": 136, "paths": 463}, "r²SCAN": {"forms": 23, "paths": 11, "further_tops_looked_at": 21}}, "forms": [{"form": "A", "Pt": {"height_A": 0.02, "neighbours_A": {"Ru": [2.65, 2.69, 2.7, 2.7, 2.71, 2.71, 2.73, 2.74, 2.75, 2.77, 2.79]}, "next_atom_beyond_those_A": 3.73, "Voronoi_volume_A3": 15.5, "from_the_nearest_Ru_site_A": 0.05, "Bader_charge_e": -0.58}, "emptiest_Ru_site_before_it_was_emptied": {"height_A": 1.25, "neighbours_A": {"Ru": [2.5, 2.61, 2.63, 2.65, 2.65, 2.67, 2.67, 2.67, 2.68, 2.75, 2.76]}, "next_atom_beyond_those_A": 3.64, "Voronoi_volume_A3": 13.8}, "nearest_atom_to_that_site_now_A": 2.41, "Pt_to_that_A": 2.71, "over_the_lowest_form_eV": {"r²SCAN": 0.0}}, {"form": "B", "Pt": {"height_A": 1.08, "neighbours_A": {"Ru": [2.65, 2.66, 2.67, 2.68, 2.69, 2.73, 2.74, 2.75, 2.77, 2.81]}, "next_atom_beyond_those_A": 3.45, "Voronoi_volume_A3": 16.5, "from_the_nearest_Ru_site_A": 0.17, "Bader_charge_e": -0.52}, "emptiest_Ru_site_before_it_was_emptied": {"height_A": 1.25, "neighbours_A": {"Ru": [2.5, 2.61, 2.63, 2.65, 2.65, 2.67, 2.67, 2.67, 2.68, 2.75, 2.76]}, "next_atom_beyond_those_A": 3.64, "Voronoi_volume_A3": 13.8}, "nearest_atom_to_that_site_now_A": 2.33, "Pt_to_that_A": 2.33, "over_the_lowest_form_eV": {"r²SCAN": 0.03}}, {"form": "C", "Pt": {"height_A": 0.02, "neighbours_A": {"Ru": [2.67, 2.68, 2.68, 2.7, 2.71, 2.72, 2.73, 2.77, 2.77, 2.77, 2.78]}, "next_atom_beyond_those_A": 3.8, "Voronoi_volume_A3": 15.4, "from_the_nearest_Ru_site_A": 0.02, "Bader_charge_e": -0.58}, "emptiest_Ru_site_before_it_was_emptied": {"height_A": 1.25, "neighbours_A": {"Ru": [2.5, 2.61, 2.63, 2.65, 2.65, 2.67, 2.67, 2.67, 2.68, 2.75, 2.76]}, "next_atom_beyond_those_A": 3.64, "Voronoi_volume_A3": 13.8}, "nearest_atom_to_that_site_now_A": 2.39, "Pt_to_that_A": 2.65, "over_the_lowest_form_eV": {"r²SCAN": 0.03}}, {"form": "D", "Pt": {"height_A": 1.25, "neighbours_A": {"Ru": [2.54, 2.64, 2.64, 2.65, 2.67, 2.69, 2.69, 2.74, 2.74, 2.81]}, "next_atom_beyond_those_A": 3.49, "Voronoi_volume_A3": 15.6, "from_the_nearest_Ru_site_A": 0.08, "Bader_charge_e": -0.53}, "emptiest_Ru_site_before_it_was_emptied": {"height_A": 1.25, "neighbours_A": {"Ru": [2.5, 2.61, 2.63, 2.65, 2.65, 2.67, 2.67, 2.67, 2.68, 2.75, 2.76]}, "next_atom_beyond_those_A": 3.64, "Voronoi_volume_A3": 13.8}, "nearest_atom_to_that_site_now_A": 2.37, "Pt_to_that_A": 2.57, "over_the_lowest_form_eV": {"r²SCAN": 0.21}}, {"form": "E", "Pt": {"height_A": 1.24, "neighbours_A": {"Ru": [2.53, 2.63, 2.63, 2.68, 2.72, 2.72, 2.72, 2.74, 2.75, 2.77]}, "next_atom_beyond_those_A": 3.48, "Voronoi_volume_A3": 15.7, "from_the_nearest_Ru_site_A": 0.08, "Bader_charge_e": -0.54}, "emptiest_Ru_site_before_it_was_emptied": {"height_A": 1.25, "neighbours_A": {"Ru": [2.5, 2.61, 2.63, 2.65, 2.65, 2.67, 2.67, 2.67, 2.68, 2.75, 2.76]}, "next_atom_beyond_those_A": 3.64, "Voronoi_volume_A3": 13.8}, "nearest_atom_to_that_site_now_A": 2.37, "Pt_to_that_A": 2.57, "over_the_lowest_form_eV": {"r²SCAN": 0.23}}, {"form": "F", "Pt": {"height_A": 0.01, "neighbours_A": {"Ru": [2.66, 2.69, 2.7, 2.71, 2.73, 2.73, 2.75, 2.76, 2.76, 2.76, 2.77, 2.77]}, "next_atom_beyond_those_A": 3.79, "Voronoi_volume_A3": 14.7, "from_the_nearest_Ru_site_A": 0.02, "Bader_charge_e": -0.57}, "emptiest_Ru_site_before_it_was_emptied": {"height_A": 1.25, "neighbours_A": {"Ru": [2.5, 2.61, 2.63, 2.65, 2.65, 2.67, 2.67, 2.67, 2.68, 2.75, 2.76]}, "next_atom_beyond_those_A": 3.64, "Voronoi_volume_A3": 13.8}, "nearest_atom_to_that_site_now_A": 2.36, "Pt_to_that_A": 5.08, "over_the_lowest_form_eV": {"r²SCAN": 0.26}}, {"form": "G", "Pt": {"height_A": 1.25, "neighbours_A": {"Ru": [2.53, 2.64, 2.65, 2.66, 2.68, 2.69, 2.69, 2.7, 2.7, 2.77, 2.77]}, "next_atom_beyond_those_A": 3.64, "Voronoi_volume_A3": 14.2, "from_the_nearest_Ru_site_A": 0.01, "Bader_charge_e": -0.58}, "emptiest_Ru_site_before_it_was_emptied": {"height_A": 1.25, "neighbours_A": {"Ru": [2.5, 2.61, 2.63, 2.65, 2.65, 2.67, 2.67, 2.67, 2.68, 2.75, 2.76]}, "next_atom_beyond_those_A": 3.64, "Voronoi_volume_A3": 13.8}, "nearest_atom_to_that_site_now_A": 2.37, "Pt_to_that_A": 3.65, "over_the_lowest_form_eV": {"r²SCAN": 0.35}}, {"form": "H", "Pt": {"height_A": 1.24, "neighbours_A": {"Ru": [2.53, 2.64, 2.66, 2.66, 2.67, 2.68, 2.69, 2.7, 2.72, 2.79]}, "next_atom_beyond_those_A": 3.61, "Voronoi_volume_A3": 15.5, "from_the_nearest_Ru_site_A": 0.02, "Bader_charge_e": -0.54}, "emptiest_Ru_site_before_it_was_emptied": {"height_A": 0.0, "neighbours_A": {"Ru": [2.65, 2.65, 2.67, 2.67, 2.69, 2.69, 2.73, 2.73, 2.75, 2.75, 2.76, 2.76]}, "next_atom_beyond_those_A": 3.81, "Voronoi_volume_A3": 14.2}, "nearest_atom_to_that_site_now_A": 2.61, "Pt_to_that_A": 2.73, "over_the_lowest_form_eV": {"r²SCAN": 0.44}}, {"form": "I", "Pt": {"height_A": 0.0, "neighbours_A": {"Ru": [2.69, 2.71, 2.71, 2.72, 2.72, 2.72, 2.74, 2.74, 2.75, 2.76, 2.78, 2.78]}, "next_atom_beyond_those_A": 3.79, "Voronoi_volume_A3": 14.7, "from_the_nearest_Ru_site_A": 0.03, "Bader_charge_e": -0.56}, "emptiest_Ru_site_before_it_was_emptied": {"height_A": 0.0, "neighbours_A": {"Ru": [2.65, 2.65, 2.67, 2.67, 2.69, 2.69, 2.73, 2.73, 2.75, 2.75, 2.76, 2.76]}, "next_atom_beyond_those_A": 3.81, "Voronoi_volume_A3": 14.2}, "nearest_atom_to_that_site_now_A": 2.58, "Pt_to_that_A": 5.02, "over_the_lowest_form_eV": {"r²SCAN": 0.63}}], "lowest_form_over_the_lowest_state_of_Pt_here_eV": {"r²SCAN": 2.11, "PBEsol": 2.31, "RPBE": 1.98}, "main_hops": [{"hop": 1, "between_forms": ["E", "D"], "atoms_that_move_A": [["Pt", 2.5]], "Pt_at_the_top": {"height_A": 1.06, "neighbours_A": {"Ru": [2.49, 2.56, 2.57, 2.57, 2.66, 2.79, 2.88, 3.01]}, "next_atom_beyond_those_A": 3.16, "Voronoi_volume_A3": 17.2, "Bader_charge_e": -0.47}, "top_over_its_two_ends_eV": {"r²SCAN": [0.86, 0.88]}, "top_over_the_lowest_form_eV": {"r²SCAN": 1.09}}, {"hop": 2, "between_forms": ["B", "one that isn't listed"], "atoms_that_move_A": [["Ru", 2.54]], "Ru_at_the_top": {"height_A": 1.1, "neighbours_A": {"Ru": [2.42, 2.5, 2.55, 2.61, 2.75, 2.93, 3.03, 3.17, 3.19], "Pt": [2.58]}, "next_atom_beyond_those_A": 3.58, "Voronoi_volume_A3": 16.7, "Bader_charge_e": 0.12}, "top_over_the_lowest_form_eV": {"r²SCAN": 1.27}}, {"hop": 3, "between_forms": ["G", "E"], "atoms_that_move_A": [["Ru", 2.24]], "Ru_at_the_top": {"height_A": 0.03, "neighbours_A": {"Ru": [2.48, 2.52, 2.61, 2.85, 2.86, 2.86], "Pt": [2.81]}, "next_atom_beyond_those_A": 3.28, "Voronoi_volume_A3": 18.0, "Bader_charge_e": 0.18, "moment_muB": 1.07}, "top_over_its_two_ends_eV": {"r²SCAN": [0.97, 1.1]}, "top_over_the_lowest_form_eV": {"r²SCAN": 1.32}}, {"hop": 4, "between_forms": ["B", "G"], "atoms_that_move_A": [["Ru", 2.54]], "Ru_at_the_top": {"height_A": 1.1, "neighbours_A": {"Ru": [2.42, 2.5, 2.53, 2.69, 2.78, 2.91, 3.01], "Pt": [2.56]}, "next_atom_beyond_those_A": 3.21, "Voronoi_volume_A3": 16.9, "Bader_charge_e": 0.12}, "top_over_its_two_ends_eV": {"r²SCAN": [1.31, 0.99]}, "top_over_the_lowest_form_eV": {"r²SCAN": 1.34}}, {"hop": 5, "between_forms": ["A", "H"], "atoms_that_move_A": [["Pt", 2.69]], "Pt_at_the_top": {"height_A": 0.73, "neighbours_A": {"Ru": [2.42, 2.48, 2.52, 2.77, 2.82, 2.88, 2.96, 3.06]}, "next_atom_beyond_those_A": 3.29, "Voronoi_volume_A3": 17.9, "Bader_charge_e": -0.42}, "top_over_its_two_ends_eV": {"r²SCAN": [1.85, 1.41]}, "top_over_the_lowest_form_eV": {"r²SCAN": 1.85}}, {"hop": 6, "between_forms": ["B", "H"], "atoms_that_move_A": [["Ru", 2.8]], "Ru_at_the_top": {"height_A": 0.8, "neighbours_A": {"Ru": [2.39, 2.45], "Pt": [2.44]}, "next_atom_beyond_those_A": 2.75, "Voronoi_volume_A3": 17.6, "Bader_charge_e": 0.17}, "top_over_its_two_ends_eV": {"r²SCAN": [2.06, 1.65]}, "top_over_the_lowest_form_eV": {"r²SCAN": 2.09}}, {"hop": 7, "between_forms": ["F", "I"], "atoms_that_move_A": [["Ru", 2.75]], "Ru_at_the_top": {"height_A": 0.7, "neighbours_A": {"Ru": [2.35, 2.44, 2.47]}, "next_atom_beyond_those_A": 2.77, "Voronoi_volume_A3": 17.5, "Bader_charge_e": 0.12}, "top_over_its_two_ends_eV": {"r²SCAN": [1.86, 1.49]}, "top_over_the_lowest_form_eV": {"r²SCAN": 2.13}}], "lowest_route_along_[1-100]": {"hops_in_a_repeat": 18, "repeat_A": {"[1-100]": 4.68, "[11-2-3]": 0.0}, "highest_hop": 7, "migration_barrier_eV": {"r²SCAN": 2.13, "PBEsol": 2.19, "RPBE": 1.97}}, "lowest_route_along_[11-2-3]": {"hops_in_a_repeat": 10, "repeat_A": {"[1-100]": 0.0, "[11-2-3]": 5.05}, "highest_hop": 4, "migration_barrier_eV": {"r²SCAN": 1.34, "PBEsol": 1.34, "RPBE": 1.23}}}, {"defect": "Pt as an interstitial, or on a site beside an interstitial Ru atom", "not_calculated": "The learned potential put this defect's forms, and any routes that it found, over 1 eV above another's."}], "result": {"in the perfect crystal": {"carried_in_r²SCAN_by": "Pt in place of Ru, with one Ru vacancy", "activation_energy_eV": {"r²SCAN": 5.03, "PBEsol": 5.34, "RPBE": 4.68}}, "along [1-100]": {"carried_in_r²SCAN_by": "Pt in place of Ru, with one Ru vacancy", "activation_energy_eV": {"r²SCAN": 4.24, "PBEsol": 4.5, "RPBE": 3.95}}, "along [11-2-3]": {"carried_in_r²SCAN_by": "Pt in place of Ru, with one Ru vacancy", "activation_energy_eV": {"r²SCAN": 3.45, "PBEsol": 3.66, "RPBE": 3.21}}, "segregation_energy_eV_negative_if_bound": {"r²SCAN": -0.19, "PBEsol": -0.17, "RPBE": -0.17}, "easiest_top_over_the_lowest_state_in_the_perfect_crystal_eV": {"r²SCAN": 3.26, "PBEsol": 3.49, "RPBE": 3.04}, "easiest_direction_less_the_perfect_crystal_eV": {"r²SCAN": -1.58, "PBEsol": -1.68, "RPBE": -1.47}, "agreement": "The methods agree on the sign. In r²SCAN, PBEsol and RPBE the activation energy is lower along the boundary. They span 0.21 eV, or 12% of the largest.", "with_the_segregation_energy_counted": {"about": "That difference plus the segregation energy is the change in the activation energy of the flux of Pt, while it's dilute and in equilibrium with the perfect crystal. A strongly bound one soon fills its sites, and then gains less.", "easiest_direction_less_the_perfect_crystal_eV": {"r²SCAN": -1.76, "PBEsol": -1.85, "RPBE": -1.64}, "agreement": "The methods agree on the sign. In r²SCAN, PBEsol and RPBE that flux has a lower activation energy along the boundary. They span 0.21 eV, or 11% of the largest."}, "log10_rates": {"about": "The common logarithm of (kT/h) exp(−E/kT), per second, with that activation energy as E. The prefactor is assumed, and entropies and correlation are left out, so it may be off by a few powers of ten.", "at_100_C": {"easiest direction": {"r²SCAN": -33.7, "PBEsol": -36.5, "RPBE": -30.5, "spread": 6.0}, "perfect crystal": {"r²SCAN": -55.0, "PBEsol": -59.2, "RPBE": -50.3, "spread": 8.9}}, "at_400_C": {"easiest direction": {"r²SCAN": -12.7, "PBEsol": -14.3, "RPBE": -10.9, "spread": 3.4}, "perfect crystal": {"r²SCAN": -24.5, "PBEsol": -26.8, "RPBE": -21.9, "spread": 4.9}}}}, "structures": {"of": "Pt in place of Ru, with one Ru vacancy, at the boundary, relaxed in r²SCAN", "cell_A": [[9.3673, 5.0477, 0.0], [0.0, 10.0955, 0.0], [0.0, 0.0, 25.3809]], "boundary_at_z_A": 12.69, "symbols": "Ru Ru Ru Ru Ru Ru Ru Ru Ru Ru Ru Ru Ru Ru Ru Ru Ru Ru Ru Ru Ru Ru Ru Ru Ru Ru Ru Ru Ru Ru Ru Ru Ru Ru Ru Ru Ru Ru Ru Ru Ru Ru Ru Ru Ru Ru Ru Ru Ru Ru Ru Ru Ru Ru Ru Ru Ru Ru Ru Ru Ru Ru Ru Ru Ru Ru Ru Ru Ru Ru Ru Ru Ru Ru Ru Ru Ru Ru Ru Ru Ru Ru Ru Ru Ru Ru Ru Ru Ru Ru Ru Ru Ru Ru Ru Ru Ru Ru Ru Ru Ru Ru Ru Ru Ru Ru Ru Ru Ru Ru Ru Ru Ru Ru Ru Ru Ru Ru Ru Ru Ru Ru Ru Ru Ru Ru Ru Ru Ru Ru Ru Ru Ru Ru Ru Ru Ru Ru Ru Ru Ru Ru Ru Ru Ru Ru Ru Ru Ru Ru Ru Ru Ru Ru Ru Ru Ru Ru Ru Ru Ru Ru Ru Ru Ru Ru Ru Ru Ru Ru Ru Ru Ru Ru Pt", "lowest_form_A": [[0.76, 2.33, 0.0], [1.58, 4.86, 0.0], [3.11, 3.06, 1.25], [3.92, 0.54, 1.25], [3.11, 3.06, 24.13], [3.92, 0.54, 24.13], [0.76, 7.38, 0.0], [1.58, 9.9, 0.0], [3.11, 8.11, 1.25], [3.92, 5.59, 1.25], [3.11, 8.11, 24.13], [3.92, 5.59, 24.13], [5.45, 7.38, 0.0], [6.26, 9.9, 0.0], [7.79, 8.11, 1.25], [8.6, 5.59, 1.25], [7.79, 8.11, 24.13], [8.6, 5.59, 24.13], [5.45, 12.43, 0.0], [6.26, 14.95, 0.0], [7.79, 13.16, 1.25], [8.6, 10.64, 1.25], [7.79, 13.16, 24.13], [8.6, 10.64, 24.13], [1.58, 1.25, 2.33], [0.76, 3.77, 2.33], [3.91, 1.97, 3.5], [3.12, 4.5, 3.51], [1.56, 2.69, 4.63], [0.78, 0.17, 4.63], [3.91, 3.43, 5.79], [3.12, 0.91, 5.79], [0.79, 1.62, 6.92], [1.57, 4.14, 6.91], [3.13, 2.36, 8.06], [3.91, 4.87, 8.07], [0.78, 3.08, 9.19], [1.6, 0.56, 9.2], [3.92, 1.26, 10.34], [3.11, 3.8, 10.35], [1.56, 1.98, 11.44], [0.77, 4.51, 11.44], [3.1, 0.16, 12.68], [1.55, 1.97, 13.94], [0.76, 4.51, 13.94], [3.09, 3.82, 15.03], [3.91, 1.26, 15.02], [0.77, 3.08, 16.19], [1.56, 0.55, 16.19], [3.12, 2.35, 17.31], [3.91, 4.87, 17.3], [0.78, 1.62, 18.47], [1.56, 4.14, 18.47], [3.9, 3.43, 19.59], [3.12, 0.91, 19.59], [1.56, 2.69, 20.76], [0.78, 0.17, 20.75], [3.91, 1.97, 21.87], [3.12, 4.5, 21.87], [0.76, 3.77, 23.05], [1.58, 1.25, 23.06], [1.58, 6.3, 2.32], [0.76, 8.82, 2.33], [3.91, 7.02, 3.51], [3.12, 9.54, 3.51], [1.56, 7.74, 4.63], [0.78, 5.22, 4.63], [3.91, 8.48, 5.78], [3.12, 5.95, 5.79], [0.78, 6.67, 6.91], [1.57, 9.19, 6.91], [3.12, 7.39, 8.08], [3.9, 9.93, 8.07], [0.79, 8.13, 9.2], [1.54, 5.6, 9.2], [3.94, 6.31, 10.38], [3.12, 8.83, 10.36], [1.58, 7.04, 11.44], [0.77, 9.55, 11.44], [3.92, 7.76, 12.68], [3.1, 5.26, 12.7], [1.57, 7.03, 13.94], [0.77, 9.54, 13.94], [3.1, 8.84, 15.02], [3.92, 6.32, 15.01], [0.77, 8.12, 16.19], [1.56, 5.6, 16.2], [3.12, 7.4, 17.31], [3.9, 9.93, 17.3], [0.78, 6.66, 18.47], [1.56, 9.19, 18.47], [3.9, 8.48, 19.6], [3.12, 5.95, 19.59], [1.56, 7.74, 20.76], [0.78, 5.22, 20.76], [3.91, 7.02, 21.87], [3.12, 9.54, 21.87], [0.76, 8.82, 23.05], [1.58, 6.3, 23.06], [6.26, 6.3, 2.33], [5.45, 8.82, 2.33], [8.59, 7.02, 3.51], [7.8, 9.54, 3.51], [6.25, 7.74, 4.63], [5.47, 5.22, 4.63], [8.59, 8.48, 5.78], [7.81, 5.95, 5.8], [5.47, 6.67, 6.92], [6.25, 9.2, 6.94], [7.81, 7.4, 8.07], [8.59, 9.93, 8.06], [5.46, 8.13, 9.2], [6.26, 5.6, 9.19], [8.61, 6.31, 10.36], [7.79, 8.85, 10.37], [6.26, 7.04, 11.44], [5.5, 9.6, 11.48], [8.6, 7.77, 12.69], [7.79, 5.23, 12.67], [6.26, 7.03, 13.94], [5.45, 9.55, 13.94], [7.79, 8.84, 15.01], [8.61, 6.31, 15.01], [5.46, 8.12, 16.19], [6.25, 5.6, 16.19], [7.8, 7.4, 17.3], [8.59, 9.93, 17.31], [5.46, 6.66, 18.47], [6.25, 9.2, 18.47], [8.59, 8.48, 19.59], [7.8, 5.95, 19.59], [6.24, 7.74, 20.75], [5.46, 5.22, 20.75], [8.59, 7.02, 21.87], [7.8, 9.54, 21.87], [5.45, 8.82, 23.05], [6.26, 6.3, 23.05], [6.26, 11.35, 2.33], [5.45, 13.87, 2.33], [8.59, 12.07, 3.51], [7.8, 14.59, 3.51], [6.25, 12.78, 4.63], [5.47, 10.27, 4.63], [8.59, 13.52, 5.79], [7.81, 11.01, 5.78], [5.46, 11.72, 6.91], [6.24, 14.23, 6.92], [7.81, 12.44, 8.08], [8.59, 14.97, 8.08], [5.49, 13.17, 9.23], [6.26, 10.66, 9.19], [8.59, 11.38, 10.36], [7.76, 13.89, 10.38], [5.48, 14.6, 11.41], [8.61, 12.8, 12.69], [7.78, 10.3, 12.67], [6.27, 12.06, 13.85], [5.46, 14.61, 13.93], [7.78, 13.88, 14.99], [8.6, 11.37, 15.0], [5.47, 13.16, 16.16], [6.25, 10.66, 16.16], [7.8, 12.45, 17.3], [8.58, 14.97, 17.3], [5.46, 11.71, 18.46], [6.24, 14.24, 18.46], [8.59, 13.52, 19.59], [7.8, 11.0, 19.59], [6.24, 12.79, 20.75], [5.46, 10.26, 20.75], [8.59, 12.07, 21.87], [7.8, 14.59, 21.87], [5.45, 13.87, 23.05], [6.26, 11.35, 23.05], [3.94, 2.68, 12.67]], "top_of_the_easiest_route_A": [[0.76, 2.33, 0.0], [1.58, 4.86, 0.0], [3.11, 3.06, 1.25], [3.92, 0.54, 1.25], [3.11, 3.06, 24.13], [3.92, 0.54, 24.13], [0.76, 7.38, 0.0], [1.58, 9.9, 0.0], [3.11, 8.11, 1.25], [3.92, 5.59, 1.25], [3.11, 8.11, 24.13], [3.92, 5.59, 24.13], [5.45, 7.38, 0.0], [6.26, 9.9, 0.0], [7.79, 8.11, 1.25], [8.6, 5.59, 1.25], [7.79, 8.11, 24.13], [8.6, 5.59, 24.13], [5.45, 12.43, 0.0], [6.26, 14.95, 0.0], [7.79, 13.16, 1.25], [8.6, 10.64, 1.25], [7.79, 13.16, 24.13], [8.6, 10.64, 24.13], [1.58, 1.25, 2.32], [0.76, 3.77, 2.33], [3.9, 1.96, 3.51], [3.11, 4.49, 3.51], [1.55, 2.68, 4.63], [0.77, 0.16, 4.63], [3.89, 3.42, 5.79], [3.11, 0.9, 5.79], [0.76, 1.61, 6.92], [1.54, 4.13, 6.92], [3.1, 2.34, 8.07], [3.88, 4.86, 8.07], [0.75, 3.08, 9.21], [1.55, 0.52, 9.16], [3.91, 1.25, 10.36], [3.1, 3.81, 10.37], [0.74, 4.48, 11.57], [3.9, 2.7, 12.73], [3.12, 0.16, 12.72], [1.36, 3.09, 13.79], [3.22, 3.87, 15.12], [3.91, 1.29, 15.03], [0.79, 3.1, 16.22], [1.59, 0.57, 16.2], [3.14, 2.35, 17.31], [3.94, 4.9, 17.36], [0.8, 1.63, 18.46], [1.58, 4.16, 18.48], [3.92, 3.44, 19.6], [3.14, 0.92, 19.6], [1.57, 2.7, 20.76], [0.8, 0.18, 20.75], [3.92, 1.98, 21.88], [3.13, 4.5, 21.88], [0.77, 3.78, 23.05], [1.58, 1.25, 23.06], [1.58, 6.29, 2.32], [0.76, 8.82, 2.33], [3.9, 7.01, 3.51], [3.11, 9.54, 3.51], [1.55, 7.73, 4.62], [0.77, 5.21, 4.63], [3.89, 8.47, 5.79], [3.11, 5.94, 5.79], [0.77, 6.65, 6.92], [1.54, 9.18, 6.92], [3.1, 7.38, 8.08], [3.88, 9.91, 8.07], [0.76, 8.09, 9.19], [1.54, 5.57, 9.23], [3.89, 6.3, 10.38], [3.09, 8.81, 10.36], [1.55, 7.01, 11.45], [0.75, 9.51, 11.44], [3.93, 7.75, 12.69], [3.08, 5.18, 12.71], [1.57, 7.03, 13.95], [0.84, 9.59, 13.9], [3.1, 8.84, 15.01], [3.93, 6.35, 15.02], [0.79, 8.14, 16.17], [1.56, 5.61, 16.14], [3.14, 7.41, 17.31], [3.92, 9.92, 17.31], [0.8, 6.68, 18.46], [1.58, 9.21, 18.44], [3.92, 8.48, 19.6], [3.14, 5.97, 19.6], [1.57, 7.75, 20.76], [0.79, 5.22, 20.75], [3.92, 7.03, 21.88], [3.13, 9.55, 21.87], [0.77, 8.82, 23.05], [1.58, 6.3, 23.06], [6.26, 6.29, 2.32], [5.44, 8.82, 2.33], [8.58, 7.01, 3.51], [7.8, 9.54, 3.51], [6.23, 7.73, 4.63], [5.45, 5.21, 4.63], [8.57, 8.47, 5.78], [7.79, 5.94, 5.79], [5.45, 6.65, 6.91], [6.23, 9.18, 6.91], [7.79, 7.39, 8.06], [8.57, 9.9, 8.07], [5.44, 8.1, 9.19], [6.24, 5.58, 9.19], [8.55, 6.28, 10.34], [7.76, 8.84, 10.35], [6.22, 7.01, 11.43], [5.43, 9.54, 11.44], [8.5, 7.76, 12.64], [7.78, 5.23, 12.68], [6.28, 7.05, 13.94], [5.44, 9.57, 13.94], [7.85, 8.86, 15.0], [8.64, 6.33, 14.99], [5.51, 8.14, 16.17], [6.3, 5.62, 16.18], [7.83, 7.42, 17.31], [8.61, 9.93, 17.3], [5.48, 6.68, 18.47], [6.27, 9.2, 18.47], [8.6, 8.49, 19.6], [7.82, 5.96, 19.6], [6.26, 7.75, 20.76], [5.48, 5.22, 20.76], [8.6, 7.02, 21.87], [7.81, 9.55, 21.87], [5.45, 8.82, 23.06], [6.27, 6.3, 23.06], [6.26, 11.34, 2.32], [5.44, 13.86, 2.33], [8.58, 12.06, 3.51], [7.8, 14.59, 3.51], [6.24, 12.78, 4.63], [5.46, 10.26, 4.63], [8.58, 13.51, 5.78], [7.79, 10.99, 5.79], [5.44, 11.7, 6.91], [6.23, 14.22, 6.91], [7.79, 12.43, 8.07], [8.57, 14.96, 8.07], [5.43, 13.16, 9.19], [6.22, 10.63, 9.19], [8.59, 11.34, 10.39], [7.77, 13.87, 10.37], [6.24, 12.06, 11.44], [5.43, 14.58, 11.46], [8.6, 12.8, 12.71], [7.75, 10.29, 12.68], [6.25, 12.1, 13.94], [5.47, 14.62, 13.94], [7.82, 13.89, 15.02], [8.64, 11.39, 15.0], [5.48, 13.19, 16.2], [6.25, 10.66, 16.17], [7.83, 12.45, 17.3], [8.6, 14.99, 17.31], [5.48, 11.72, 18.47], [6.27, 14.25, 18.48], [8.61, 13.52, 19.58], [7.82, 11.01, 19.59], [6.26, 12.79, 20.75], [5.47, 10.27, 20.75], [8.6, 12.08, 21.87], [7.81, 14.6, 21.87], [5.45, 13.87, 23.05], [6.27, 11.35, 23.06], [1.52, 1.93, 11.51]]}, "run_times": ["search for forms and paths on the learned potential PET-MAD, 15 runs (95 to 176 atoms): 2 to 2,461 s each on 8 vCPUs (AMD EPYC, Intel Xeon).", "search for forms and paths on the learned potential PET-MAD, 2 runs (175 to 177 atoms): 1,515 to 7,221 s each on 16 vCPUs (AMD EPYC).", "force constants on the learned potential PET-MAD, from which DFT's optimiser starts, 15 runs (175 to 176 atoms): 75 to 149 s each on 8 vCPUs (AMD EPYC, Intel Xeon).", "r²SCAN relaxations of forms, paths and saddles in the DFT code, 16 runs (175 to 176 atoms): 21 to 119 s each on one H100.", "r²SCAN single point, with a search for lower electronic states, in the DFT code, 25 runs (95 to 176 atoms): 33 to 122 s each on one H100.", "PBEsol stresses of the perfect crystal, for its lattice, in the DFT code (2 atoms): 13 s on 16 vCPUs (AMD EPYC).", "PBEsol single point, with a search for lower electronic states, in the DFT code, 7 runs (175 to 176 atoms): 27 to 40 s each on one H100.", "RPBE stresses of the perfect crystal, for its lattice, in the DFT code (2 atoms): 13 s on 16 vCPUs (AMD EPYC).", "RPBE single point, with a search for lower electronic states, in the DFT code, 8 runs (175 to 176 atoms): 27 to 44 s each on one H100.", "PBEsol single point, with a search for lower electronic states, in the DFT code (176 atoms): 31 s on one H200.", "r²SCAN relaxations of forms, paths and saddles in the DFT code, 7 runs (95 to 96 atoms): 265 to 959 s each on 8 vCPUs (AMD EPYC 9755).", "PBEsol single point, with a search for lower electronic states, in the DFT code, 4 runs (95 to 96 atoms): 238 to 497 s each on 8 vCPUs (AMD EPYC, AMD EPYC 9755).", "RPBE single point, with a search for lower electronic states, in the DFT code, 4 runs (95 to 96 atoms): 251 to 551 s each on 8 vCPUs (AMD EPYC, AMD EPYC 9755)."]}